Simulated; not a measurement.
{"formula": "CsK2YbCr2O8", "space_group": "Cm", "property": "relaxed structure and formation energy", "method": {"name": "r²SCAN+U (U = 1 eV on Cr)", "program": "dft", "known_error": "On oxides and halides with a U in our tests, it missed measured formation enthalpies by 0.03 eV per atom and volumes by 1% on average."}, "notes": ["The values with spin–orbit coupling rest on a further run, with no atom moved and the spins started along c. All the others leave it out.", "The hull is built from a list of measured and predicted phases of these elements, in the same method. Most of those were relaxed by a learned potential and then loosely by DFT, which in a few left the potential's cell as it was.", "The energies of the metals with a U, and of O₂, F₂ and Cl₂, each have a shift that is fitted to measured formation enthalpies.", "A label such as K1 counts that element's sites, in the structure's order.", "Our list of phases has no other structure of this formula, so none was compared.", "r²SCAN binds trivalent Yb too weakly, by about 0.6 eV for each Yb atom beyond its usual error, and divalent YbCl₂ by 0.4, in our tests against measurement. It also puts Yb's filled 4f levels too high, which narrows the gap of a compound of divalent Yb or closes it.", "r²SCAN+U can choose the wrong magnetic order, or give one to a crystal that really has none.", "With a U, an order of the d orbitals can distort a crystal far more than it really does."], "caution": "Some of these results are doubtful; see the notes after them.", "values": {"formation_energy_eV_per_atom": -2.327, "energy_above_hull_meV_per_atom": 54, "band_gap_eV": 0.0, "states_at_fermi_level_per_eV_per_atom": 0.27, "unenhanced_sommerfeld_coefficient_mJ_per_K2_per_mol_of_atoms": 0.63, "density_g_per_cm3": 4.39, "volume_Å3_per_atom": 16.66, "magnetic_order": "ferrimagnetic", "kind_of_order_is_decided_in_this_method": false, "net_moment_μB_per_formula_unit": 1.0, "formation_energy_with_spin_orbit_eV_per_atom": -2.334, "band_gap_with_spin_orbit_eV": 0.0, "states_at_fermi_level_with_spin_orbit_per_eV_per_atom": 0.28, "dimensions_of_bonding": 3, "is_polar": true, "nearest_neighbours_Å": {"Cr–O": 1.63, "Yb–O": 2.21, "K–O": 2.72, "Cs–O": 3.14}, "neighbours": {"Cs": "12 O at 3.14 to 3.57 Å", "K1 and K2": "10 O at 2.72 to 3.20 Å", "Yb": "6 O at 2.21 to 2.24 Å [YbO₆ octahedron]", "Cr1 and Cr2": "4 O at 1.63 to 1.72 Å [CrO₄ tetrahedron, angles 107 to 115°]", "O1, O4, O5 and O6": "1 Cr at 1.70 to 1.72 Å, 1 Yb at 2.21 to 2.24 Å, 3 K at 2.95 to 3.20 Å and 1 Cs at 3.14 to 3.18 Å", "O2 and O3": "1 Cr at 1.63 Å, 1 K at 2.72 Å and 3 Cs at 3.27 to 3.57 Å"}, "shortest_distances_of_other_pairs_Å": {"K–Cr": 3.4, "K–Yb": 3.71, "Cs–Yb": 3.87, "Cs–Cr": 3.89, "Yb–Cr": 3.91}, "lowest_mixture_of_other_formulas": [{"formula": "K2CrO4", "space_group": "Pnma", "share_of_atoms": 0.35, "formation_energy_eV_per_atom": -2.085, "structure_is_from": "the Materials Project"}, {"formula": "Cs2CrO4", "space_group": "Pnma", "share_of_atoms": 0.25, "formation_energy_eV_per_atom": -2.105, "structure_is_from": "the Materials Project"}, {"formula": "YbCrO3", "space_group": "Pnma", "share_of_atoms": 0.214, "formation_energy_eV_per_atom": -2.998, "structure_is_from": "the Materials Project"}, {"formula": "K3CrO4", "space_group": "Pnma", "share_of_atoms": 0.114, "formation_energy_eV_per_atom": -2.002, "structure_is_from": "Alexandria"}, {"formula": "Yb2O3", "space_group": "Ia-3", "share_of_atoms": 0.071, "formation_energy_eV_per_atom": -3.558, "structure_is_from": "the Materials Project"}], "energy_above_that_mixture_meV_per_atom": 54}, "structure": {"cell": {"a": 10.212, "b": 5.9, "c": 7.743, "beta": 90.01}, "sites": [["Cs", "2a", 0, 0, 0], ["K", "2a", 0.3294, 0, 0.3093], ["K", "2a", 0.6627, 0, 0.6904], ["Yb", "2a", 0.9962, 0, 0.4998], ["Cr", "2a", 0.3293, 0, 0.7479], ["Cr", "2a", 0.6623, 0, 0.2518], ["O", "2a", 0.173, 0, 0.6652], ["O", "2a", 0.3185, 0, 0.9585], ["O", "2a", 0.6515, 0, 0.0412], ["O", "2a", 0.8174, 0, 0.3325], ["O", "4b", 0.0846, 0.2652, 0.3329], ["O", "4b", 0.4077, 0.2329, 0.6677]], "relaxed_in": "r²SCAN+U (U = 1 eV on Cr)", "before_relaxation": {"source": "a calculated one from the Open Quantum Materials Database", "space_group": "P-3m1", "cell": {"a": 5.82, "c": 7.666}, "sites": [["Cs", "1a", 0, 0, 0], ["K", "2d", "1/3", "2/3", 0.3229], ["Yb", "1b", 0, 0, 0.5], ["Cr", "2d", "1/3", "2/3", 0.7606], ["O", "2d", "1/3", "2/3", 0.9762], ["O", "6i", 0.1769, 0.8231, 0.6786]]}}, "notes_on_the_results": {"notes": ["DFT reaches this structure both by itself and after a learned potential has taken the relaxation's first steps. No distortion of lower symmetry was looked for, except any that an order of spins or orbitals brings, so the crystal may be unstable against one.", "The states at the Fermi level are averaged over about 0.1 eV. Its bands overlap so little that this average may be what gives it most of them, so they and the Sommerfeld coefficient are only rough.", "The crystal's relaxation began in space group P-3m1 with 14 atoms in the primitive cell, and didn't keep that symmetry.", "Through its 6 O, Yb shares corners with 6 Cr. Through its 4 O, each Cr shares corners with 3 Yb. That count leaves out Cs and K.", "The formation energy is relative to bcc Cs, bcc K, fcc Yb, Cr's fitted energy and O₂'s fitted energy.", "The magnetic order is undecided, since the lowest states are too close to rank with confidence.", "Occupations of the d shells' natural orbitals, out of 1 for each spin, with U = 1 eV on Cr: Cr1, majority 0.89, 0.46, 0.43, 0.42, 0.38 and minority 0.39, 0.38, 0.37, 0.33, 0.28; Cr2, majority 0.89, 0.46, 0.44, 0.41, 0.39 and minority 0.39, 0.38, 0.37, 0.33, 0.28.", "The electrons with a U may settle in several states, and this is the lowest that a search found in this cell. The orbitals with a U have less symmetry than the starting structure, and the atoms were free to follow.", "Any gap is under 0.05 eV, as the valence and conduction bands touch or nearly do.", "With spin–orbit coupling it has no gap, as the valence and conduction bands, of both spins together, touch. Without it there is none, as they overlap by at least 0.02 eV.", "The crystal comes out as a metal with its U, which suits insulators: a U favours moments, and an order of charges or orbitals that would open a gap can be missed."]}, "run_times": {"relaxation_and_ground_state": ["The learned potential PET-OMat, first guess at the structure, which DFT may not use (14 atoms): 7 s on 4 vCPUs (Intel Xeon).", "r²SCAN+U single point, 23 runs (14 atoms): from 39 s (24 k-points, spin-polarised, light settings) to 15 min (72 k-points, spin-polarised, light settings) on 4 vCPUs (Intel Xeon), summing to 92 min.", "r²SCAN+U single point, 29 runs (spin-polarised): from 26 s (14 atoms, 90 k-points, light settings) to 13 min (14 atoms, 420 k-points) on 16 vCPUs, summing to 88 min.", "r²SCAN+U search for the lowest filling of the orbitals, 5 runs (14 atoms, spin-polarised, light settings): from 31 s (16 k-points) to 7.8 min (18 k-points) on 4 vCPUs (Intel Xeon), summing to 19 min.", "r²SCAN+U relaxation, 8 runs: from 2.6 min (14 atoms, 60 k-points, spin-polarised, 6 steps) to 51 min (28 atoms, 40 k-points, spin-polarised, 19 steps) on 16 vCPUs (Intel Xeon), summing to 2.0 h.", "r²SCAN+U relaxation, 4 runs (28 atoms, spin-polarised): from 35 min (225 k-points, 3 steps) to 1.8 h (40 k-points, 25 steps) on 32 vCPUs (Intel Xeon), summing to 4.8 h.", "r²SCAN+U relaxation, with its SCF unconverged, 3 runs (28 atoms, spin-polarised): from 8.2 min (40 k-points) to 35 min (240 k-points) on 16 vCPUs, summing to 58 min.", "r²SCAN+U single point with band energies, 3 runs (14 atoms, 480 k-points, spin-polarised): from 5.1 min (bands at 27 k-points) to 6.6 min (bands at 21 k-points) on 16 vCPUs (Intel Xeon), summing to 17 min.", "r²SCAN+U single point with density of states (14 atoms, 90 k-points, 720-point k-mesh for the density of states, spin-polarised): 1.9 min on 16 vCPUs (Intel Xeon).", "r²SCAN+U+SOC single point with density of states (14 atoms, 90 k-points, 720-point k-mesh for the density of states): 16 min on 16 vCPUs (Intel Xeon).", "r²SCAN+U+SOC single point with band energies (14 atoms, 90 k-points, bands at 15 k-points): 8.6 min on 16 vCPUs (Intel Xeon).", "Together these used 244 vCPU-hours."]}}